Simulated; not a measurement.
{"formula": "RbLuO2", "space_group": "R-3m", "property": "self-trapping of a carrier as a small polaron", "of": {"carrier": "hole"}, "method": {"name": "r²SCAN supercell at one k-point, searched from several distortions in PBEsol, with the carrier's self-interaction avoided by taking its energy from an orbital of the distorted, neutral cell and its forces from a run with a twentieth of it, and corrected for the cell's size", "program": "VASP 6.6.1, with our DFT code for the permittivities, and pydefect 0.10.1 for the correction", "known_error": "In 34 cases in oxides and halides, of which only three were free holes, it agreed with measurement on whether a carrier traps itself."}, "notes": ["The remaining notes are on the crystal's structure and ground state.", "The gap in r²SCAN is typically 20 to 30% too narrow, by our tests."], "caution": "Some of these results are doubtful; see the notes after them.", "structure": {"cell": {"a": 3.4, "c": 19.464}, "sites": [["Rb", "3a", 0, 0, 0], ["Lu", "3b", 0, 0, 0.5], ["O", "6c", 0, 0, 0.2246]], "relaxed_in": "r²SCAN", "starting_structure": "a measured one from the Crystallography Open Database"}, "values": {"trapping_energy_eV": null}, "ground_state": {"method": "r²SCAN", "program": "our DFT code", "energy_above_hull_meV_per_atom": 0, "magnetic_order": "none"}, "notes_on_the_results": {"notes": ["The supercell has 48 atoms, and its images lie 9.6 Å apart. In that cell, at one mean-value k-point, away from Γ, VASP relaxed three starting distortions with PBEsol, and then with r²SCAN the two lowest that stayed localised. In r²SCAN, at that k-point, the undistorted cell's highest filled orbital is 63% on O, 31% on Lu and 6% on Rb, counting only what lies within spheres about the atoms. The hole's level is the energy of the highest filled orbital of the distorted, neutral cell.", "Self-trapping energy: not settled, since r²SCAN puts Lu's 4f levels so high that they make much of the valence-band top, from which the hole's energy is counted.", "In the lowest state whose relaxation finished in r²SCAN, the hole traps itself and gains 0.36 eV over a free one at the valence-band top, and its level lies 0.98 eV above that edge. These numbers, and the structure below, are only for information and may be wrong.", "31% of its orbital is on one Lu, with 51% in all on six O nearby. The Lu's 6 bonds to O, of 2.26 Å, shorten by 0.05 Å.", "These energies already include pydefect's correction for the cell's small size, mostly for the ions' polarisation beyond it. It lowers the hole's energy by 0.41 eV and deepens its level by 0.82 eV, but those parts depend on the supercell. The correction uses a high-frequency permittivity of 3.3 to 3.7 by axis, and a static permittivity of 9.8 to 16.7 by axis.", "Another form of this crystal is 2 meV per atom lower, so this one may be unstable to a distortion that this supercell can't hold."]}, "run_times": {"this_property": ["Our DFT code, r²SCAN single point (4 atoms, 196 k-points): 6 s on 4 vCPUs (Intel Xeon).", "Our DFT code, r²SCAN DFPT Γ-point phonons, permittivity and Born charges with their ground state (4 atoms, 196 k-points, further k-points of its own for the field's response): 21 s on 4 vCPUs (AMD EPYC).", "pydefect, finite-size charge corrections, 5 runs: 2 to 3 s each on 4 vCPUs (Intel Xeon), summing to 11 s."]}}